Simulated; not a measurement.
{"formula": "Zr3TeI7", "space_group": "P3m1", "property": "relaxed structure and formation energy", "method": {"name": "r²SCAN+rVV10", "program": "our DFT code", "known_error": "On layered crystals in our tests, it missed measured formation enthalpies by 0.08 eV per atom and volumes by 1.9% on average. Its competing phases and elements may have used any of our builds. Put on one zero, their energies agreed within 0.13 meV per atom in nine of ten, but about one magnetic run in fifty ended in another state."}, "notes": ["A learned potential took the relaxation's first steps, and DFT finished it. No distortion of lower symmetry was looked for, except any that an order of spins or orbitals brings, so the crystal may be unstable against one.", "The values with spin–orbit coupling rest on a further run, with no atom moved and the spins started along c. All the others leave it out. In our tests on six compounds, our DFT code and VASP differed by 0.01 eV per atom on average in the coupling's effect on the formation energy.", "The hull is built from a list of measured and predicted phases of these elements, in the same method. Most of those were relaxed by a learned potential and then loosely by DFT, which in a few left the potential's cell as it was.", "In our tests the cohesive energies of 22 transition metals missed by 0.4 eV per atom on average, and a compound carries its elements' errors in proportion.", "A label such as I1 counts that element's sites, in the structure's order.", "Our list of phases has no other structure of this formula, so none was compared.", "Without a U, the gap in r²SCAN+rVV10 of a compound with moments on an open d shell can be several times too narrow.", "r²SCAN+rVV10 can choose the wrong magnetic order, or give one to a crystal that really has none."], "structure": {"cell": {"a": 8.063, "c": 6.976}, "sites": [["Zr", "3d", 0.1444, 0.8556, 0], ["Te", "1a", 0, 0, 0.286], ["I", "1b", "1/3", "2/3", 0.767], ["I", "3d", 0.5002, 0.4998, 0.2273], ["I", "3d", 0.831, 0.169, 0.735]], "relaxed_in": "r²SCAN+rVV10", "before_relaxation": {"source": "a calculated one from the Alexandria database", "space_group": "P3m1", "cell": {"a": 8.161, "c": 7.545}, "sites": [["Zr", "3d", 0.1445, 0.8555, 0], ["Te", "1a", 0, 0, 0.2659], ["I", "1b", "1/3", "2/3", 0.7868], ["I", "3d", 0.4996, 0.5004, 0.2079], ["I", "3d", 0.8337, 0.1663, 0.7521]]}}, "values": {"formation_energy_eV_per_atom": -1.099, "energy_above_hull_meV_per_atom": 9, "cohesive_energy_eV_per_atom": 3.88, "band_gap_eV": 0.69, "gap_is_direct": false, "least_direct_gap_eV": 1.08, "density_g_per_cm3": 5.45, "volume_Å3_per_atom": 35.7, "magnetic_order": "ferromagnetic", "kind_of_order_is_decided_in_this_method": true, "net_moment_μB_per_formula_unit": 3.0, "formation_energy_with_spin_orbit_eV_per_atom": -1.082, "band_gap_with_spin_orbit_eV": 0.67, "dimensions_of_bonding": 2, "is_polar": true, "nearest_neighbours_Å": {"Zr–Te": 2.84, "Zr–I": 2.88}, "neighbours": {"Zr": "1 Te at 2.84 Å, 5 I (2 at 2.88, 2 at 2.96 and 1 at 3.10 Å) and 2 Zr at 3.49 Å [ZrTeI₅ octahedron, angles 82 to 104°]", "Te": "3 Zr at 2.84 Å", "I1": "3 Zr at 3.10 Å", "I2": "2 Zr at 2.96 Å (101° apart)", "I3": "2 Zr at 2.88 Å (75° apart)"}, "lowest_mixture_of_other_formulas": [{"formula": "ZrI3", "space_group": "Pmmn", "share_of_atoms": 0.849, "formation_energy_eV_per_atom": -1.113, "structure_is_from": "the Materials Project"}, {"formula": "Zr5Te8", "space_group": "C2/m", "share_of_atoms": 0.131, "formation_energy_eV_per_atom": -1.08, "structure_is_by_analogy": true}, {"formula": "ZrTe", "space_group": "P-6m2", "share_of_atoms": 0.02, "formation_energy_eV_per_atom": -1.074, "structure_is_from": "the Materials Project"}], "energy_above_that_mixture_meV_per_atom": 9}, "notes_on_the_results": {"notes": ["Through its 1 Te and 5 I, Zr shares edges with 4 Zr.", "The strongest bonds, judged by their lengths, form layers, and the shortest contact between those is Te–I at 3.92 Å.", "The formation energy is relative to ω-Zr (lower in r²SCAN+rVV10 than its usual form), trigonal Te and solid I₂.", "The band gap runs from the top of the valence bands at K in the majority spin to the bottom of the conduction bands at A in the other. The least direct gap within one spin lies at M."]}, "run_times": {"relaxation_and_ground_state": ["The learned potential PET-MAD, first guess at the structure, which DFT may not use (11 atoms): 12 s on 4 vCPUs (Intel Xeon).", "Our DFT code, r²SCAN+rVV10 single point, 6 runs (11 atoms): from 25 s (80 k-points, light settings) to 53 s (80 k-points, spin-polarised, light settings) on 4 vCPUs (Intel Xeon), summing to 4.1 min.", "Our DFT code, r²SCAN+rVV10 single point, 6 runs (spin-polarised): from 16 s (22 atoms, 36 k-points, light settings) to 27 s (22 atoms, 40 k-points, light settings) on 16 vCPUs (Intel Xeon), summing to 2.0 min.", "Our DFT code, r²SCAN+rVV10 relaxation, 4 runs (spin-polarised): from 19 s (11 atoms, 150 k-points, 2 steps) to 2.0 min (22 atoms, 72 k-points, 4 steps) on 16 vCPUs (Intel Xeon), summing to 3.4 min.", "Our DFT code, r²SCAN+rVV10 single point, 7 runs (spin-polarised, light settings): from 71 s (11 atoms, 80 k-points) to 11 min (22 atoms, 40 k-points) on 16 vCPUs (Intel Xeon), summing to 46 min.", "Our DFT code, r²SCAN+rVV10 single point with band energies, 3 runs (11 atoms, spin-polarised): from 13 s (36 k-points, bands at 11 k-points) to 40 s (144 k-points, bands at 52 k-points) on 16 vCPUs (Intel Xeon), summing to 70 s.", "Our DFT code, r²SCAN+rVV10+SOC single point with band energies (11 atoms, 36 k-points, bands at 11 k-points): 39 s on 16 vCPUs (Intel Xeon).", "Together these used 14 vCPU-hours."]}}